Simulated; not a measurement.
{"formula": "SrMgSi", "space_group": "Pnma", "property": "vacancy", "of": {"defect": "Si vacancy", "charge": 0}, "method": {"name": "r²SCAN supercell, relaxed in a fixed cell", "program": "dft", "known_error": "In 25 pure metals the vacancy's energy was 0.3 eV from the measured one on average and up to 1.1 eV off, and five vacancies other than O's in compounds with a gap were 0.2 to 1.1 eV too low; no alloy or metallic compound was checked, and of magnetic compounds only two oxides, whose O vacancies were 0.3 and 0.9 eV too high."}, "notes": ["It is in a supercell of 72 atoms that repeats every 11.5 Å.", "In the compound the chemical potential of Si is at most its element's, and wherever it is lower, the vacancy costs less by as much.", "This functional tends to spread electrons that may really be localised, with a distortion and a deep level, and no starting structure was made to localise a single one.", "Only the neutral defect was calculated, though in a crystal with a gap a charged one may cost less.", "The remaining notes are on the crystal's structure and ground state.", "A real form can lie above another if it is made at high pressure or temperature. DFT can also misrank two forms, as r²SCAN puts rutile above anatase, and hcp Co above bcc."], "caution": "Some of these results are doubtful; see the notes after them.", "values": {"formation_energy_with_its_atom_put_in_its_element_eV": 2.53, "the_same_with_no_atom_moved_eV": 2.66, "element_as": "Si (space group Fd-3m)", "change_of_net_moment_muB": 1.8}, "structure": {"cell": {"a": 7.82, "b": 4.597, "c": 8.476}, "sites": [["Sr", "4c", 0.0139, 0.25, 0.1843], ["Mg", "4c", 0.1427, 0.25, 0.5646], ["Si", "4c", 0.2824, 0.25, 0.8923]], "relaxed_in": "r²SCAN", "starting_structure": "a calculated one from the Materials Project"}, "ground_state": {"method": "r²SCAN", "program": "dft", "energy_above_hull_meV_per_atom": 12, "magnetic_order": "none"}, "notes_on_the_results": {"notes": ["Relaxing moves the nearest atoms: 4 Mg by 0.09 Å outwards on average; 5 Sr by 0.02 Å outwards on average.", "The crystal's gap in r²SCAN is 0.24 eV, and the vacancy leaves 2.0 electrons in the conduction band or near it. Electrons or holes crowd the band of so small a cell, and an estimate of that, 0.06 eV, has been taken off the energy. Even so, the vacancy's energy can lie 0.5 eV from a lone one's.", "A learned potential (PET-OMat) gave DFT its first guess, and found no other low minimum by pushing the atoms around this vacancy.", "The remaining notes are on the crystal's structure and ground state.", "The crystal lies 12 meV per atom above another structure of this formula, one built by analogy with a form of BaMgSi, in space group P4/nmm.", "In r²SCAN, a gap as narrow as this crystal's is often half the real one, or less."]}, "run_times": {"this_property": ["The learned potential PET-OMat, relaxations of a supercell with a vacancy (71 atoms, 1 defect position): 24 s on 16 vCPUs (Intel Xeon).", "r²SCAN relaxation in a fixed cell, 3 runs (8 k-points): from 21 s (72 atoms, 4 steps) to 55 s (71 atoms, spin-polarised, 4 steps) on 16 vCPUs (AMD EPYC), summing to 1.8 min.", "r²SCAN single point, 6 runs (71 atoms, spin-polarised): from 41 s to 2.9 min (both of those: 8 k-points) on 16 vCPUs, summing to 12 min.", "r²SCAN single point, 2 runs (12 atoms): 13 s (48 k-points) and 25 s (192 k-points) on 4 vCPUs (Intel Xeon).", "Together these used 3.7 vCPU-hours.", "Its runs, timed or not, include those on the perfect crystal, but not any shared ones behind its element's energy."]}}